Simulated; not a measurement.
{"formula": "GdFeSb3", "space_group": "Pbcm", "property": "band gap", "method": {"name": "HSE06, without phonons or spin–orbit coupling", "program": "dft", "known_error": "In our tests HSE06 gave no result for about one crystal in 500."}, "notes": ["The remaining notes are on the crystal's structure and ground state.", "r²SCAN puts the magnetic metals Cr, Fe and Co too low in energy beside many of their compounds, so one that has been made can seem unstable, most of all where that element is among its competing phases.", "r²SCAN can give a metal moments that are too large, or that the real one lacks, and can choose the wrong order."], "values": {"band_gap_eV": null}, "structure": {"cell": {"a": 12.722, "b": 6.245, "c": 12.113}, "sites": [["Gd", "4c", 0.197, 0.25, 0], ["Gd", "4d", 0.1895, 0.7173, 0.25], ["Fe", "8e", 0.3987, 0.5493, 0.6454], ["Sb", "4c", 0.4687, 0.25, 0], ["Sb", "4c", 0.7281, 0.25, 0], ["Sb", "4d", 0.2723, 0.2248, 0.25], ["Sb", "4d", 0.4344, 0.5865, 0.25], ["Sb", "8e", 0.0032, 0.5143, 0.6234]], "relaxed_in": "r²SCAN", "starting_structure": "a measured one from the Crystallography Open Database"}, "ground_state": {"method": "r²SCAN", "program": "dft", "energy_above_hull_meV_per_atom": 58, "band_gap_eV": 0.0, "band_gap_with_spin_orbit_eV": 0.0, "magnetic_order": "antiferromagnetic"}, "notes_on_the_results": {"notes": ["HSE06 gave no result. By the plan of the DFT code, the quick way to the hybrid's levels needs more memory than this cell's run had here, and no run with more gave a result. Another build or program may need far less."]}, "run_times": {"this_property": ["The DFT code, check of an input that wasn't run, unfinished: 15 s on 32 vCPUs (Intel Xeon)."]}}